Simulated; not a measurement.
{"formula": "TlAgHgS2", "space_group": "C2/m", "property": "spin–orbit splittings at the band edges", "method": {"name": "r²SCAN with spin–orbit coupling", "program": "dft", "known_error": "In our tests on 11 semiconductors with no atom heavier than tellurium, r²SCAN's split-off energies were typically 5% under the measured ones (in Carrier and Wei, arXiv:cond-mat/0403409), while its gaps are usually too narrow, and its spin splittings have had only one test against measurement (Sakano et al., arXiv:1205.3005)."}, "notes": ["The bands, and so the gap, were made self-consistent with spin–orbit coupling, with no atom moved.", "The crystal has an inversion, which with time reversal keeps every level twofold, so no band's spins are split.", "Coordinates of k are in the reciprocal axes of the conventional cell.", "The remaining notes are on the crystal's structure and ground state.", "r²SCAN+rVV10 puts Cu's and Ag's filled d levels too high, so such a compound's gap is typically 0.6 to 1.1 eV too narrow, and can close."], "values": {"r²SCAN_gap_without_the_coupling_eV": 0.58, "r²SCAN_gap_with_the_coupling_eV": 0.54, "valence_top_at": "near k = (0.01, 0.1, −0.49)", "conduction_bottom_at": "near k = (0.75, 0, −0.06)", "valence_spin_splitting_meV": 0, "valence_spin_splitting_coefficient_α_eV_Å": 0, "conduction_spin_splitting_meV": 0, "conduction_spin_splitting_coefficient_α_eV_Å": 0}, "structure": {"cell": {"a": 15.798, "b": 4.132, "c": 7.636, "beta": 99.59}, "sites": [["Tl", "4i", 0.2394, 0, 0.1903], ["Ag", "4i", 0.1249, 0, 0.556], ["Hg", "4i", 0.5002, 0, 0.2178], ["S", "4i", 0.0894, 0, 0.8587], ["S", "4i", 0.352, 0, 0.6222]], "relaxed_in": "r²SCAN+rVV10", "starting_structure": "a calculated one from the Alexandria database"}, "ground_state": {"method": "r²SCAN+rVV10", "program": "dft", "energy_above_hull_meV_per_atom": 45, "magnetic_order": "none"}, "notes_on_the_results": {"notes": ["Without the coupling, neither edge is a threefold level that lies clear of the other bands, so no split-off energy is given."]}, "run_times": {"this_property": ["r²SCAN single point, 2 runs (10 atoms): 12 s (36 k-points) and 20 s (160 k-points) on 4 vCPUs (Intel Xeon).", "r²SCAN single point with band energies (10 atoms, 96 k-points, bands at 170 k-points): 15 s on 16 vCPUs (Intel Xeon).", "r²SCAN single point with band energies, 2 runs (10 atoms, 96 k-points): 19 s (bands at 10 k-points) and 21 s (bands at 34 k-points) on 4 vCPUs (Intel Xeon).", "r²SCAN+SOC single point with band energies (10 atoms, 80 k-points, with a search for the band edges over many further k-points): 19 s on 16 vCPUs (Intel Xeon).", "Together these used 14 vCPU-minutes."]}}